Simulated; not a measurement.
{"formula": "HgIn2Se4", "space_group": "I-4", "property": "an insulator's optical gap, which is its quasiparticle gap less the exciton's binding", "method": {"name": "G₀W₀ with the Wannier–Mott model, starting from the crystal as relaxed in r²SCAN+rVV10", "program": "dft", "as_run": ["Optical gap by G₀W₀, with the Wannier–Mott model in place of the Bethe–Salpeter equation, in the DFT code, from r²SCAN's states on its structure from r²SCAN+rVV10. Spin–orbit coupling, phonons and the ions' screening are left out."], "by_quantity": ["optical gap: G₀W₀ and the Wannier–Mott model, for the lowest exciton, which may be dark or indirect; with the binding by the Wannier–Mott model"], "in_general": "The lowest singlet exciton's binding energy is taken off G₀W₀'s gap from r²SCAN, which copper can make 1 eV too low. Spin–orbit coupling, phonons and the ions' screening are left out. The result missed 45 measured optical gaps above 3 eV by 0.4 eV on average, against HSE06's 0.8. It was 0.3 eV too high in d⁰ and f⁰ oxides under 5 eV, probably partly because our basis is incomplete, and averaged 0.3 too low above 5 eV. The DFT code calculates the quasiparticle levels and solves the equation. Our own scripts extrapolate both in k-points and basis, subtract the binding from the gap, and use the Wannier–Mott formula for an exciton that is too wide.", "caveats": ["No parameter was fitted to measurement, but r²SCAN is G₀W₀'s usual start here because it came nearest to measured gaps in tests, which may have included this crystal."]}, "notes": ["Optical gap by G₀W₀, with the Wannier–Mott model in place of the Bethe–Salpeter equation, in the DFT code, from r²SCAN's states on its structure from r²SCAN+rVV10. Spin–orbit coupling, phonons and the ions' screening are left out."], "values": {"optical_gap_by_G₀W₀_and_the_Wannier–Mott_model_in_eV": "1.62 (with the binding by the Wannier–Mott model)", "energy_of_the_lowest_direct_exciton_by_G₀W₀_and_the_Wannier–Mott_model_in_eV": 1.62, "excess_of_the_least_direct_gap_over_the_band_gap_by_G₀W₀_before_the_exciton_in_eV": 0, "binding_energy_of_the_exciton_that_the_optical_gap_counts_in_eV": "0.02 (by the Wannier–Mott model)", "band_gap_by_G₀W₀_before_the_exciton_in_eV": 1.64, "is_found_to_have_a_dark_or_weak_lowest_exciton_with_no_bright_line_within_0.4_eV_(counted_as_no_if_its_brightness_isn't_calculated)": false}, "structure": {"cell": {"a": 5.877, "c": 11.575}, "sites": [["Hg", "2a", 0, 0, 0], ["In", "2b", 0, 0, 0.5], ["In", "2c", 0, 0.5, 0.25], ["Se", "8g", 0.2217, 0.2674, 0.639]], "relaxed_in": "r²SCAN+rVV10", "starting_structure": "a measured one from the Crystallography Open Database"}, "notes_on_the_results": {"notes": ["Band gap by G₀W₀: 1.64 eV, direct, at Γ.", "The bands' curvature at r²SCAN's least direct gap suggests an exciton with a radius of 52 Å, too wide for the equation's k-meshes, so the equation wasn't tried. The Wannier–Mott model stands in, with r²SCAN's masses and an electronic permittivity of 7.70 by perturbation theory. It gives a binding energy of 0.02 eV. The exciton's brightness isn't calculated.", "Optical gap: 1.62 eV, with a numerical error of about 0.06 eV.", "Spin–orbit coupling narrows r²SCAN's gap by 0.12 eV, which isn't included."], "on_the_method": {"caveats": ["The bands' curvature at r²SCAN's least direct gap suggests an exciton with a radius of 52 Å, too wide for the equation's k-meshes, so the equation wasn't tried. The Wannier–Mott model stands in, with r²SCAN's masses and an electronic permittivity of 7.70 by perturbation theory. It gives a binding energy of 0.02 eV."], "uncertainty_of_the_calculation": {"optical gap": "0.06 eV"}}}, "run_times": {"this_calculation": ["G₀W₀@r²SCAN quasiparticle energies with their ground state, 4 runs (7 atoms): from 26 s (4 k-points, 509 bands, 100 eV screening cutoff) to 1.8 min (32 k-points, 509 bands, 100 eV screening cutoff) on 4 vCPUs (Intel Xeon), summing to 3.9 min.", "G₀W₀@r²SCAN quasiparticle energies with their ground state, 2 runs (7 atoms): 16 s (4 k-points, 1,966 bands, 260 eV screening cutoff) and 24 s (4×4×4 k-mesh, 509 bands, 100 eV screening cutoff) on 16 vCPUs (AMD EPYC).", "r²SCAN+rVV10 single point with band energies (7 atoms, 128 k-points, bands at 11 k-points): 31 s on 4 vCPUs (Intel Xeon).", "r²SCAN single point, 2 runs (7 atoms): 7 s (4×4×4 k-mesh) and 12 s (200 k-points) on 4 vCPUs (Intel Xeon).", "r²SCAN single point with band energies, 3 runs (7 atoms): from 7 s (4×4×4 k-mesh, bands at 3 k-points) to 78 s (200 k-points, bands at 53 k-points) on 4 vCPUs (Intel Xeon), summing to 1.7 min.", "r²SCAN DFPT permittivity and Born charges with their ground state (7 atoms, 245 k-points, 960-point k-mesh for the field's response in a reduced basis, 2,880-point k-mesh for the sum of the electric susceptibility): 18 min on 16 vCPUs (Intel Xeon).", "r²SCAN+SOC single point with band energies (7 atoms, 4×4×4 k-mesh, with a search for the band edges over many further k-points): 8 s on 16 vCPUs (AMD EPYC).", "Together these used 5.4 vCPU-hours."]}}